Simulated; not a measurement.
{"formula": "LiCu3TiS4", "space_group": "P-43m", "property": "cell", "units": {"volume": "Å³ per atom", "a": "Å"}, "notes": ["A calculated cell leaves out zero-point and thermal expansion, unless its method names them.", "The starting structure is a calculated one, made by putting other elements into a structure from the Materials Project or the Crystallography Open Database and relaxing it with the learned potential PET-OMat, with 9 atoms in the primitive cell.", "A method without structure_from relaxed the crystal itself. Its time sums all of its runs on this crystal, with any search of magnetic orders. A method with structure_from starts from that ground state, whose runs its time leaves out, and so does one with relaxed_again_from, which then relaxes the crystal by its own method. Runs on elements and free atoms, which many crystals share, are mostly left out too. Machines differ, so like runs' times can differ severalfold. K-points are counted before symmetry."], "calculated": {"the local density approximation": [{"method": "LDA", "program": "our DFT code", "values": {"volume": 17.0, "a": 5.349}, "vCPU_hours": 0.091, "longest_run": "Our DFT code, LDA single point with band energies (9 atoms, 54 k-points, bands at 36 k-points): 17 s on 4 vCPUs (AMD EPYC)"}], "GGAs": [{"method": "AM05", "program": "VASP 6.6.1", "values": {"volume": 17.87, "a": 5.438}}, {"method": "BLYP", "program": "our DFT code", "values": {"volume": 19.84, "a": 5.631}, "vCPU_hours": 0.082, "longest_run": "Our DFT code, BLYP single point with band energies (9 atoms, 54 k-points, bands at 33 k-points): 13 s on 4 vCPUs (Intel Xeon)"}, {"method": "PBE", "program": "VASP 6.6.1", "values": {"volume": 18.64, "a": 5.515}}, {"method": "PBE", "program": "our DFT code", "values": {"volume": 18.63, "a": 5.514}, "vCPU_hours": 0.083, "longest_run": "Our DFT code, PBE single point with band energies (9 atoms, 54 k-points, bands at 56 k-points): 13 s on 4 vCPUs (Intel Xeon)"}, {"method": "PBEsol", "program": "our DFT code", "values": {"volume": 17.68, "a": 5.419}, "vCPU_hours": 0.1, "longest_run": "Our DFT code, PBEsol relaxation (9 atoms, 54 k-points, 5 steps): 18 s on 4 vCPUs (AMD EPYC)"}, {"method": "PBEsol", "program": "VASP 6.6.1", "values": {"volume": 17.69, "a": 5.42}}, {"method": "revPBE", "program": "our DFT code", "values": {"volume": 19.27, "a": 5.576}, "vCPU_hours": 0.092, "longest_run": "Our DFT code, revPBE relaxation (9 atoms, 54 k-points, 5 steps): 17 s on 4 vCPUs (AMD EPYC)"}, {"method": "RPBE", "program": "our DFT code", "values": {"volume": 19.46, "a": 5.595}, "vCPU_hours": 0.094, "longest_run": "Our DFT code, RPBE single point with band energies (9 atoms, 54 k-points, bands at 36 k-points): 20 s on 4 vCPUs (AMD EPYC)"}], "GGAs with dispersion forces": [{"method": "BEEF-vdW", "program": "VASP 6.6.1", "values": {"volume": 18.92, "a": 5.543}}, {"method": "optB86b-vdW", "program": "VASP 6.6.1", "values": {"volume": 18.1, "a": 5.462}}, {"method": "optB88-vdW", "program": "VASP 6.6.1", "values": {"volume": 18.46, "a": 5.497}}, {"method": "PBE+D3", "program": "our DFT code", "values": {"volume": 17.55, "a": 5.405}, "vCPU_hours": 0.087, "longest_run": "Our DFT code, PBE+D3 single point (9 atoms, 256 k-points): 13 s on 4 vCPUs (AMD EPYC)"}, {"method": "rev-vdW-DF2", "program": "VASP 6.6.1", "values": {"volume": 18.17, "a": 5.468}}, {"method": "revPBE+D3", "program": "our DFT code", "values": {"volume": 17.04, "a": 5.353}, "vCPU_hours": 0.08, "longest_run": "Our DFT code, revPBE+D3 relaxation (9 atoms, 54 k-points, 5 steps): 12 s on 4 vCPUs (Intel Xeon)"}, {"method": "rVV10", "program": "VASP 6.6.1", "values": {"volume": 18.64, "a": 5.516}}, {"method": "vdW-DF-cx", "program": "VASP 6.6.1", "values": {"volume": 17.9, "a": 5.441}}, {"method": "vdW-DF2", "program": "VASP 6.6.1", "values": {"volume": 20.1, "a": 5.656}}, {"method": "vdW-DF3-opt2", "program": "VASP 6.6.1", "values": {"volume": 18.04, "a": 5.455}}], "meta-GGAs": [{"method": "LAK", "program": "VASP 6.6.1", "values": {"volume": 19.1, "a": 5.56}}, {"method": "MS2", "program": "VASP 6.6.1", "values": {"volume": 18.04, "a": 5.456}}, {"method": "r²SCAN", "program": "our DFT code", "values": {"volume": 18.23, "a": 5.475}, "vCPU_hours": 0.084, "longest_run": "Our DFT code, r²SCAN single point (9 atoms, 54 k-points, spin-polarised): 20 s on 4 vCPUs (Intel Xeon)"}, {"method": "r²SCAN", "program": "VASP 6.6.1", "values": {"volume": 18.21, "a": 5.473}}, {"method": "r²SCAN", "program": "ABINIT 10.8.3", "values": {"volume": 18.31, "a": 5.482}}, {"method": "r²SCAN+D3", "program": "our DFT code", "values": {"volume": 17.76, "a": 5.427}, "vCPU_hours": 0.1, "longest_run": "Our DFT code, r²SCAN+D3 single point (9 atoms, 54 k-points, spin-polarised): 18 s on 4 vCPUs (Intel Xeon)"}, {"method": "r²SCAN+D4", "program": "our DFT code", "values": {"volume": 17.94, "a": 5.446}, "vCPU_hours": 0.13, "longest_run": "Our DFT code, r²SCAN+D4 single point with band energies (9 atoms, 54 k-points, bands at 36 k-points): 22 s on 4 vCPUs (AMD EPYC)"}, {"method": "r²SCAN+rVV10", "program": "our DFT code", "values": {"volume": 17.93, "a": 5.444}, "vCPU_hours": 0.11, "longest_run": "Our DFT code, r²SCAN+rVV10 single point (9 atoms, 54 k-points, spin-polarised): 18 s on 4 vCPUs (Intel Xeon)"}, {"method": "SCAN", "program": "VASP 6.6.1", "values": {"volume": 18.04, "a": 5.456}}], "hybrid functionals": [{"method": "B3LYP", "program": "our DFT code", "values": {"volume": 19.64, "a": 5.612}, "vCPU_hours": 0.27, "longest_run": "Our DFT code, r²SCAN single point (9 atoms, 54 k-points, spin-polarised): 20 s on 4 vCPUs (Intel Xeon)"}, {"method": "HSE06", "program": "our DFT code", "values": {"volume": 18.68, "a": 5.519}, "vCPU_hours": 0.27, "longest_run": "Our DFT code, r²SCAN single point (9 atoms, 54 k-points, spin-polarised): 20 s on 4 vCPUs (Intel Xeon)"}, {"method": "HSE06+D3", "program": "our DFT code", "values": {"volume": 17.44, "a": 5.395}, "vCPU_hours": 0.29, "longest_run": "Our DFT code, HSE06+D3 relaxation (9 atoms, 32 k-points, 5 steps): 26 s on 16 vCPUs (AMD EPYC)"}, {"method": "HSEsol", "program": "our DFT code", "values": {"volume": 18.0, "a": 5.451}, "vCPU_hours": 0.59, "longest_run": "Our DFT code, HSEsol relaxation (9 atoms, 32 k-points, 4 steps): 77 s on 16 vCPUs (AMD EPYC)"}, {"method": "PBE0", "program": "our DFT code", "values": {"volume": 18.66, "a": 5.517}, "vCPU_hours": 0.29, "longest_run": "Our DFT code, PBE0 relaxation (9 atoms, 32 k-points, 6 steps): 26 s on 16 vCPUs (AMD EPYC)"}, {"method": "r²SCAN0", "program": "our DFT code", "values": {"volume": 18.47, "a": 5.498}, "vCPU_hours": 0.28, "longest_run": "Our DFT code, r²SCAN0 relaxation (9 atoms, 32 k-points, 5 steps): 23 s on 16 vCPUs (AMD EPYC)"}, {"method": "r²SCANh", "program": "our DFT code", "values": {"volume": 18.26, "a": 5.477}, "vCPU_hours": 0.23, "longest_run": "Our DFT code, r²SCAN single point (9 atoms, 54 k-points, spin-polarised): 20 s on 4 vCPUs (Intel Xeon)"}]}, "without_a_value": [{"methods": ["revTPSS in VASP"], "why": "Our set-up doesn't run it."}, {"methods": ["r²SCAN-L in VASP"], "why": "Our set-up doesn't run it."}, {"methods": ["OFR2 in VASP"], "why": "Our set-up doesn't run it."}]}